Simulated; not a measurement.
{"formula": "NbRuIrZn", "space_group": "F-43m", "property": "relaxed structure and formation energy", "method": {"name": "r²SCAN", "program": "dft", "known_error": "On alloys and other crystals with few anions or none in our tests, it missed measured formation enthalpies by 0.05 eV per atom and volumes by 1.5% on average. Its competing phases and elements may have used one too. Put on one zero, their energies agreed within 0.13 meV per atom in nine of ten, but about one magnetic run in fifty ended in another state."}, "notes": ["A learned potential took the relaxation's first steps, and DFT finished it. No distortion of lower symmetry was looked for, except any that an order of spins or orbitals brings, so the crystal may be unstable against one.", "The values with spin–orbit coupling rest on a further run, with no atom moved. All the others leave it out.", "The hull is built from a list of measured and predicted phases of these elements, in the same method. Most of those were relaxed by a learned potential and then loosely by DFT, which in a few left the potential's cell as it was.", "In our tests the cohesive energies of 22 transition metals missed by 0.4 eV per atom on average, and a compound carries its elements' errors in proportion.", "The states at the Fermi level are averaged over about 0.1 eV.", "The formation energy is relative to bcc Nb, hcp Ru, fcc Ir and hcp Zn.", "Our list of phases has no other structure of this formula, so none was compared."], "structure": {"cell": {"a": 6.169}, "sites": [["Nb", "4a", 0, 0, 0], ["Ru", "4c", 0.25, 0.25, 0.25], ["Ir", "4d", 0.75, 0.75, 0.75], ["Zn", "4b", 0.5, 0.5, 0.5]], "relaxed_in": "r²SCAN", "before_relaxation": {"source": "a calculated one from the Open Quantum Materials Database", "space_group": "F-43m", "cell": {"a": 6.217}, "sites": [["Nb", "4a", 0, 0, 0], ["Ru", "4c", 0.25, 0.25, 0.25], ["Ir", "4d", 0.75, 0.75, 0.75], ["Zn", "4b", 0.5, 0.5, 0.5]]}}, "values": {"formation_energy_eV_per_atom": -0.507, "energy_above_hull_meV_per_atom": 0, "cohesive_energy_eV_per_atom": 5.84, "band_gap_eV": 0.0, "states_at_fermi_level_per_eV_per_atom": 0.05, "unenhanced_sommerfeld_coefficient_mJ_per_K2_per_mol_of_atoms": 0.13, "density_g_per_cm3": 12.78, "volume_Å3_per_atom": 14.67, "magnetic_order": "none", "formation_energy_with_spin_orbit_eV_per_atom": -0.5, "band_gap_with_spin_orbit_eV": 0.0, "states_at_fermi_level_with_spin_orbit_per_eV_per_atom": 0.06, "dimensions_of_bonding": 3, "is_polar": false, "nearest_neighbours_Å": {"Nb–Ir": 2.67, "Nb–Ru": 2.67, "Ru–Zn": 2.67}, "neighbours": {"Nb": "4 Ru at 2.67 Å, 4 Ir at 2.67 Å and 6 Zn at 3.08 Å", "Ru": "4 Nb at 2.67 Å, 4 Zn at 2.67 Å and 6 Ir at 3.08 Å", "Ir": "4 Nb at 2.67 Å, 4 Zn at 2.67 Å and 6 Ru at 3.08 Å", "Zn": "4 Ru at 2.67 Å, 4 Ir at 2.67 Å and 6 Nb at 3.08 Å"}, "lowest_mixture_of_other_formulas": [{"formula": "NbIr2Zn", "space_group": "I4/mmm", "share_of_atoms": 0.5, "formation_energy_eV_per_atom": -0.572, "structure_is_from": "Alexandria"}, {"formula": "NbRu2Zn", "space_group": "Fm-3m", "share_of_atoms": 0.5, "formation_energy_eV_per_atom": -0.327, "structure_is_from": "the Materials Project"}], "energy_above_that_mixture_meV_per_atom": -57}, "notes_on_the_results": {"notes": ["The relaxed crystal is itself among the listed phases, one from Alexandria.", "No lower state came from starting with parallel spins.", "It has no gap, as the valence and conduction bands overlap, by at least 0.24 eV.", "With spin–orbit coupling it has no gap, as the valence and conduction bands overlap by at least 0.24 eV. Without it there is none, as they overlap by at least 0.24 eV. The two overlaps come from different k-points, so a change in them needn't all be the coupling's."]}, "run_times": {"relaxation_and_ground_state": ["The learned potential PET-MAD, first guess at the structure, which DFT may not use (4 atoms): 15 s on 4 vCPUs (AMD EPYC).", "r²SCAN single point, 4 runs (4 atoms): from 7 s to 9 s (both of those: 8×8×8 k-mesh, spin-polarised, light settings) on 4 vCPUs (AMD EPYC), summing to 31 s.", "r²SCAN relaxation, 2 runs (4 atoms, 4 steps): 10 s (9×9×9 k-mesh) and 19 s (15×15×15 k-mesh) on 4 vCPUs (AMD EPYC).", "r²SCAN single point with band energies, 4 runs (4 atoms, 9×9×9 k-mesh): from 6 s (bands at 12 k-points) to 13 s (bands at 376 k-points) on 4 vCPUs (AMD EPYC), summing to 36 s.", "r²SCAN single point with density of states (4 atoms, 13×13×13 k-mesh): 10 s on 4 vCPUs (AMD EPYC).", "r²SCAN+SOC single point with density of states (4 atoms, 13×13×13 k-mesh): 12 s on 16 vCPUs (AMD EPYC).", "r²SCAN+SOC single point with band energies (4 atoms, 13×13×13 k-mesh, bands at 7 k-points): 25 s on 4 vCPUs (AMD EPYC).", "Together these used 13 vCPU-minutes."]}}